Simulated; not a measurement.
{"formula": "Hf3Mn4P4", "space_group": "Immm", "property": "Bader charges", "method": {"name": "r²SCAN, with Bader's analysis of the density", "program": "our DFT code", "known_error": "In our tests on over 100 crystals, our DFT code's and VASP's mean charges of an element differed by 0.01 e in the median, and by about 0.3 e at most, in perchlorates, where our DFT code's match a calculation with all the electrons."}, "notes": ["Sites are numbered by element in the order of the structure's list, and are given only where an element's atoms differ by 0.05 e or more.", "A Bader charge is not an oxidation state: in a salt it's usually smaller, and in an alloy it also counts how the atoms share the space.", "Our own script averages the atoms' charges, and gives any maximum of the density on a bond between two like atoms of a non-metal or metalloid to those atoms.", "Electrons between the atoms, as in an electride, count as an atom's unless the density has a maximum there.", "The values leave out spin–orbit coupling.", "The remaining notes are on the crystal's structure and ground state.", "r²SCAN can give a metal moments that are too large, or that the real one lacks, and can choose the wrong order."], "values": {"mean_charges_e": {"Hf": 1.61, "Mn": 0.35, "P": -1.56}, "charges_of_unlike_sites_e": {"Hf1": 1.75, "Hf2": 1.55, "P1": -1.62, "P2": -1.5}, "mean_basin_volumes_Å3": {"Hf": 13.1, "Mn": 11.3, "P": 17.9}}, "structure": {"cell": {"a": 3.554, "b": 6.964, "c": 12.63}, "sites": [["Hf", "2a", 0, 0, 0], ["Hf", "4j", 0.5, 0, 0.3824], ["Mn", "8l", 0, 0.3029, 0.3248], ["P", "4h", 0, 0.2085, 0.5], ["P", "4i", 0, 0, 0.2236]], "relaxed_in": "r²SCAN", "starting_structure": "a calculated one from the Alexandria database"}, "ground_state": {"method": "r²SCAN", "program": "our DFT code", "energy_above_hull_meV_per_atom": 76, "magnetic_order": "antiferromagnetic"}, "run_times": {"this_property": ["Our DFT code, r²SCAN single point with Bader charges (11 atoms, 648 k-points, spin-polarised): 67 s on 16 vCPUs (AMD EPYC)."]}}